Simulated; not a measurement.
{"formula": "Ca2PdF6", "space_group": "P4_2/mnm", "property": "orbital make-up of the electronic states", "method": {"name": "r²SCAN, with Löwdin's projections of the states", "program": "our DFT code", "known_error": "In our tests on 61 crystals, our DFT code and VASP agreed within 0.05 eV on a centre and 1 point on a share nine times in ten, but another choice of orbitals often changes a share by 10 to 60% of itself, and typically moves a centre by 0.1 eV, or by 0.3 for an early metal's d and 0.7 for a metal's p."}, "notes": ["Our DFT code projects the states on free atoms' orbitals, made orthogonal by Löwdin's method, and our own script averages over energy, so counts and shares are approximate.", "A shell's centre is the mean energy of the middle 80% of its filled states, over all its element's atoms, and its marks are the means around their 10% and 90% points. Its count includes its share of the bonds, so a formally empty shell has one too.", "What a shell has below the lowest energy that is counted, as in the 2s bands of N, O and F, is left out, so its count can be short.", "Energies are from the valence-band top, and states are counted down to −12 eV. A shell may have gaps between its marks, so its centre is a mean and needn't be a level. Weight in a distant band can pull a mark far out, and the centre too.", "The shares of the highest filled and the lowest empty state are means over any states that are degenerate with them. Those within 0.3 eV can differ, since a flatter band nearby can outweigh that state.", "The rest of the states lies in shells that aren't named, such as most elements' outer s, or in no orbital, as between the atoms. Most metals' empty p shells aren't projected on, so their neighbours' counts and shares take in part of that weight.", "The empty d shell of Ca is projected on for the shares, and not for the counts.", "The d shell of Ca is wide enough to take in part of the neighbours' states, so its weight in the filled states can be too high.", "The remaining notes are on the crystal's structure and ground state.", "r²SCAN can choose the wrong magnetic order, or give one to a crystal that really has none."], "caution": "The crystal's structure or ground state is in some doubt; see the notes after the results.", "structure": {"cell": {"a": 5.111, "c": 10.52}, "sites": [["Ca", "4e", 0, 0, 0.334], ["Pd", "2a", 0, 0, 0], ["F", "4f", 0.3013, 0.3013, 0], ["F", "8j", 0.3096, 0.3096, 0.337]], "relaxed_in": "r²SCAN", "starting_structure": "a calculated one from the Alexandria database"}, "values": {"filled_shells": {"Pd 4d": {"electrons_per_atom": 8.3, "centre_eV": -1.37, "lower_mark_eV": -4.5, "upper_mark_eV": -0.1}, "F 2p": {"electrons_per_atom": 5.8, "centre_eV": -3.26, "lower_mark_eV": -4.4, "upper_mark_eV": -2.1}}, "shares_within_0.3_eV_of_the_valence_band_top_percent": {"Pd 4d": 64, "F 2p": 32, "Ca 3d": 1, "the rest": 3}, "shares_within_0.3_eV_of_the_conduction_band_bottom_percent": {"Pd 4d": 76, "F 2p": 19, "Ca 3d": 1, "the rest": 4}, "shares_of_the_highest_filled_state_percent": {"Pd 4d": 56, "F 2p": 39, "Ca 3d": 1, "the rest": 4}, "shares_of_the_lowest_empty_state_percent": {"Pd 4d": 77, "F 2p": 19, "Ca 3d": 1, "the rest": 4}}, "ground_state": {"method": "r²SCAN", "program": "our DFT code", "energy_above_hull_meV_per_atom": 69, "magnetic_order": "antiferromagnetic"}, "notes_on_the_results": {"notes": ["The remaining notes are on the crystal's structure and ground state.", "Another structure of this formula, one built by analogy with a form of Ba₂PdF₆, in space group Cmce, lies 59 meV per atom below the crystal.", "Without a U, the gap in r²SCAN of a compound with moments on an open d shell can be several times too narrow."]}, "run_times": {"this_property": ["Our DFT code, r²SCAN single point with density of states, 2 runs (36 atoms, 45 k-points, 396-point k-mesh for the density of states, spin-polarised): 5.7 to 5.8 min each on 16 vCPUs (AMD EPYC).", "Of these, the runs added for the analysis of the shells (methods run: r²SCAN) used 91 vCPU-minutes.", "Of these, the runs added for the analysis of the band edges (methods run: r²SCAN) used 92 vCPU-minutes.", "A calculation may also rest on runs that weren't added for it."]}}